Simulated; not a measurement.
{"formula": "DyFeB4", "space_group": "Pbam", "property": "plasma frequency and Fermi velocity", "method": {"name": "r²SCAN", "program": "Our DFT code and BoltzTraP2 26.3.1", "known_error": "In our tests on 28 metals, its plasma frequencies missed the measured ones by 13% in the median and were mostly too high, most of all in the magnets Fe and FeSn, at 1.7 and 2.6 times the measured."}, "notes": ["BoltzTraP2 interpolated the bands from 1820 irreducible k-points. The sums over the Fermi surface are at 300 K, without spin–orbit coupling. The plasma frequency is Drude's, unscreened. All electrons are taken to have one mean free path λ, which isn't calculated. Correlations that make electrons heavier are left out.", "These are the figures of the magnetic order that is given, and can change much with that order.", "The remaining notes are on the crystal's structure and ground state.", "Dy is calculated as trivalent, with its 4f electrons held in the core, so their moment and levels are left out. Its PAW file is pslibrary's, regenerated with an added f projector that was set by agreement with VASP.", "r²SCAN can give a metal moments that are too large, or that the real one lacks, and can choose the wrong order."], "caution": "The crystal's structure or ground state is in some doubt; see the notes after the results.", "values": {"plasma_frequency_eV": 2.13, "rms_fermi_velocity_1e5_m_per_s": 2.85, "resistivity_times_mean_free_path_1e-16_ohm_m2": 33.5, "lowest_plasma_frequency_eV": 1.75, "highest_plasma_frequency_eV": 2.44, "resistivity_times_mean_free_path_along_best_axis_1e-16_ohm_m2": 27.7, "resistivity_times_mean_free_path_along_worst_axis_1e-16_ohm_m2": 46.1}, "structure": {"cell": {"a": 5.886, "b": 11.391, "c": 3.413}, "sites": [["Dy", "4g", 0.1267, 0.1499, 0], ["Fe", "4g", 0.1277, 0.4153, 0], ["B", "4h", 0.0229, 0.6908, 0.5], ["B", "4h", 0.1125, 0.5466, 0.5], ["B", "4h", 0.1393, 0.9675, 0.5], ["B", "4h", 0.2189, 0.8164, 0.5]], "relaxed_in": "r²SCAN", "starting_structure": "a calculated one from the Materials Project"}, "ground_state": {"method": "r²SCAN", "program": "our DFT code", "energy_above_hull_meV_per_atom": 0, "magnetic_order_without_4f_moments": "antiferromagnetic", "kind_of_order_is_decided_in_this_method": false}, "notes_on_the_results": {"notes": ["The plasma frequency is 2.44 eV along c, 2.16 along a and 1.75 along b, with a root mean square of 2.13. On their own k-mesh, these sums have 0.20 states per eV and atom at the Fermi level.", "The resistivity times λ is 27.7 × 10⁻¹⁶ Ω m² along c, 31.6 along a and 46.1 along b, with a harmonic mean of 33.5.", "The remaining notes are on the crystal's structure and ground state.", "The magnetic order is undecided, since the lowest states are too close to rank with confidence."]}, "run_times": {"this_property": ["Our DFT code, r²SCAN single point with band energies, 10 runs (24 atoms, 360 k-points, spin-polarised): from 33 s (bands at 88 k-points) to 84 s (bands at 607 k-points) on 16 vCPUs (AMD EPYC), summing to 8.9 min.", "BoltzTraP2, band interpolation and Boltzmann transport, 4 runs (24 atoms, 14 bands): from 4 s (88 irreducible k-points) to 16 s (1,820 irreducible k-points) on 4 vCPUs, summing to 30 s.", "Together these used 2.4 vCPU-hours."]}}